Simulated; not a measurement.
{"formula": "CaMnSiO4", "space_group": "Pnma", "property": "lattice thermal conductivity", "of": {"temperature_K": 600}, "method": {"name": "the phonons' Boltzmann equation with three-phonon, four-phonon and isotope scattering but none by spins, and wave-like tunnelling between branches, on forces from r²SCAN+U", "program": "The DFT code, phono3py 4.13 and FourPhonon 1.3, with our own scripts for the force constants", "known_error": "In our test of r²SCAN near 300 K on 7 crystals with such strongly damped phonons, it was typically a factor of 1.4 from the measured value, and mostly too low. None of those was a metal or a magnet, or held hydrogen."}, "notes": ["The crystal is taken as perfectly ordered, and any mixing of its elements on one kind of site, as in a solid solution, would usually lower the conductivity, and greatly if their masses differ widely.", "The conductivity is a mean over directions, for the perfect lattice as it is at 0 K, whether or not that survives to this temperature.", "The force constants were fitted to the forces in 50 randomly displaced supercells, with Born charges found by perturbation theory with PBEsol+U, on the crystal as relaxed in that, with a U of 3.9 eV on Mn.", "The forces are those of the antiferromagnetic state that was calculated, at 0 K. Heat that the spins carry is left out, and so is their scattering of phonons. That scattering would lower the lattice's part, above all where the spins are disordered. In our test at 300 K, MnF₂, MnO and MnTe, and NiO and Fe₂O₃ with a U, came out at 0.7 to 1.4 times their measured conductivities, but Cr₂O₃ at 3.4 times.", "The strongest bonds set the cubic forces' share, which says little of a loosely held atom.", "The carriers' medians are weighted by the heat that each mode carries, and that of the free path needn't be the product of the other two. These medians follow whichever modes still carry the heat, so more scattering can raise them.", "Branches are counted from the lowest at each wavevector.", "The phonons' mesh has 189 wavevectors, and a listed mode's share of the heat is that of all its equivalent wavevectors together. The modes nearest Γ also stand for the longer waves that the mesh misses, so their shares, and those of the lowest frequencies, depend on the mesh.", "Tunnelling between branches is in the conductivity, and is left out of the shares of the heat and of the medians.", "An element's sites are numbered in the order in which the structure lists them.", "The heat capacity and the diffusivity too are the vibrations' alone.", "Wavevectors q are in the reciprocal axes of the conventional cell.", "The remaining notes are on the crystal's structure and ground state.", "In our tests on oxides of divalent Mn or Ni, the gap in r²SCAN with a U was mostly too narrow, by up to 1.8 eV.", "r²SCAN+U can choose the wrong magnetic order, or give one to a crystal that really has none."], "caution": "Some of these results are doubtful; see the notes after them.", "structure": {"cell": {"a": 11.163, "b": 6.514, "c": 4.927}, "sites": [["Ca", "4c", 0.2222, 0.25, 0.4815], ["Mn", "4a", 0, 0, 0], ["Si", "4c", 0.4125, 0.25, 0.9173], ["O", "4c", 0.0466, 0.25, 0.7274], ["O", "4c", 0.4159, 0.25, 0.2467], ["O", "8d", 0.1538, 0.5492, 0.2836]], "relaxed_in": "r²SCAN+U (U = 1.7 eV on Mn)", "starting_structure": "a calculated one from the Materials Project"}, "values": {"conductivity_W_per_m_K": 2.6, "conductivity_by_axis_W_per_m_K": {"a": 2.0, "b": 2.9, "c": 3.0}, "isotopically_pure_conductivity_W_per_m_K": 2.7, "conductivity_in_100_nm_grains_W_per_m_K": 2.2, "conductivity_by_axis_within_one_100_nm_grain_W_per_m_K": {"a": 1.7, "b": 2.4, "c": 2.6}, "frequency_below_which_heat_is_carried_in_100_nm_grains_cm-1": {"50%": 79, "90%": 398}, "percent_of_heat_by_the_lowest_three_branches_in_100_nm_grains": 58, "lattice_thermal_diffusivity_mm2_per_s": 0.9, "isochoric_heat_capacity_MJ_per_m3_K": 2.92, "heat_carriers": {"median_free_path_nm": 14, "median_speed_km_per_s": 3.4, "median_lifetime_ps": 3.6, "percent_of_heat_capacity_that_carries_half_the_heat": 0.56}, "frequency_below_which_heat_is_carried_cm-1": {"50%": 65, "90%": 273}, "percent_of_heat_by_frequency_cm-1": {"0 to 100": 72, "100 to 200": 14, "200 to 300": 4, "300 to 400": 1, "400 to 500": 2, "500 to 600": 1, "600 to 700": 0, "700 to 800": 0, "800 to 900": 1, "over 900": 4}, "percent_of_heat_by_branch": {"1": 23, "2": 25, "3": 17, "4": 5, "5": 3, "6": 2, "7 to 84": 25}, "modes_that_carry_the_most_heat": [{"branch": 2, "at": "q = (0, 1/7, 1/9)", "equivalent_wavevectors": 4, "frequency_cm-1": 40, "speed_km_per_s": 3.7, "lifetime_ps": 21, "percent_of_heat": 4.9}, {"branch": 3, "at": "q = (0, 0, 1/9)", "equivalent_wavevectors": 2, "frequency_cm-1": 58, "speed_km_per_s": 7.5, "lifetime_ps": 8.8, "percent_of_heat": 4.8}, {"branch": 3, "at": "q = (0, 1/7, 0)", "equivalent_wavevectors": 2, "frequency_cm-1": 51, "speed_km_per_s": 6.8, "lifetime_ps": 11, "percent_of_heat": 4.6}, {"branch": 1, "at": "q = (0, 1/7, 0)", "equivalent_wavevectors": 2, "frequency_cm-1": 27, "speed_km_per_s": 3.6, "lifetime_ps": 33, "percent_of_heat": 4.0}, {"branch": 2, "at": "q = (1/3, 0, 1/9)", "equivalent_wavevectors": 4, "frequency_cm-1": 46, "speed_km_per_s": 3.5, "lifetime_ps": 14, "percent_of_heat": 3.8}, {"branch": 2, "at": "q = (1/3, 1/7, 1/9)", "equivalent_wavevectors": 8, "frequency_cm-1": 55, "speed_km_per_s": 3.5, "lifetime_ps": 7.8, "percent_of_heat": 3.3}, {"branch": 3, "at": "q = (1/3, 0, 0)", "equivalent_wavevectors": 2, "frequency_cm-1": 61, "speed_km_per_s": 5.4, "lifetime_ps": 7.1, "percent_of_heat": 2.9}, {"branch": 1, "at": "q = (1/3, 1/7, 0)", "equivalent_wavevectors": 4, "frequency_cm-1": 40, "speed_km_per_s": 3.2, "lifetime_ps": 11, "percent_of_heat": 2.3}], "heat_capacity_weighted_anharmonic_linewidth_percent_of_frequency": 5.2, "cubic_forces_at_classical_thermal_displacements_percent_of_harmonic": 20, "four_phonon_percent_of_heat_carrying_phonons_scattering": 12, "tunnelling_percent_of_conductivity": 22}, "ground_state": {"method": "r²SCAN+U", "program": "dft", "energy_above_hull_meV_per_atom": 0, "magnetic_order": "antiferromagnetic"}, "notes_on_the_results": {"notes": ["The conductivity would be 13% higher without four-phonon scattering, and unchanged in the relaxation-time approximation.", "Our own correction for the longest sound waves, which phono3py's mesh samples poorly, gives 14% of the conductivity.", "The grains' walls are taken to scatter every phonon. The conductivity in grains includes 0.59 W/(m K) of tunnelling, which was calculated again with the walls' scattering added to the modes' widths. The values by axis within one grain include tunnelling.", "Tunnelling isn't calculated again for the mean values without four-phonon scattering and with one isotope of each element, but is held at 0.59 W/(m K).", "By the fitted force constants, the lowest optical mode at Γ is 73 cm⁻¹, moving the atoms mostly along b, with 62% of its kinetic energy on Mn and 23% on O; and the lowest mode of the waves that double the cell, at q = (1/2, 0, 0), is 50 cm⁻¹, moving the atoms mostly along b, with 37% of its kinetic energy on Mn, 32% on O (15% on O3), 17% on Ca and 14% on Si. A mode can be low because its atoms are heavy, so these shares needn't show which atom is held most loosely.", "At 600 K its phonons are strongly damped. Heat then also shifts their frequencies, which is left out, and can change the value by a third or more.", "A separate calculation of its harmonic spectrum, by frozen waves, found no imaginary mode at its own wavevectors.", "The remaining notes are on the crystal's structure and ground state.", "In rougher runs, whose k-points may differ, another magnetic order lies only 1.9 meV per Mn above the one that is given, and has a gap in r²SCAN+U that is about 0.3 eV narrower."]}, "run_times": {"this_property": ["Drawing of randomly displaced supercells: 2 s on 4 vCPUs (AMD EPYC).", "r²SCAN+U single point, 54 runs (spin-polarised): from 10 s (112 atoms, 1 k-point) to 76 s (140 atoms, 6 k-points) on 16 vCPUs (AMD EPYC), summing to 25 min.", "PBEsol+U single point (28 atoms, 24 k-points, spin-polarised): 20 s on 4 vCPUs (AMD EPYC).", "PBEsol+U single point (28 atoms, 120 k-points, spin-polarised): 19 s on 16 vCPUs (AMD EPYC).", "PBEsol+U relaxation (28 atoms, 24 k-points, spin-polarised, 5 steps): 17 s on 16 vCPUs (AMD EPYC).", "PBEsol+U single point with band energies, 2 runs (28 atoms, 120 k-points, spin-polarised): 25 s (bands at 19 k-points) and 41 s (bands at 89 k-points) on 16 vCPUs (AMD EPYC).", "PBEsol+U DFPT permittivity and Born charges with their ground state (28 atoms, 24 k-points, further k-points of its own for the field's response, spin-polarised): 61 s on 16 vCPUs (AMD EPYC).", "phono3py and FourPhonon, phonon Boltzmann transport with three-phonon scattering and randomly sampled four-phonon processes, after a fit of force constants to given forces (28 atoms, 189 three-phonon q-points): 5.0 min on 16 vCPUs (AMD EPYC).", "Together these used 8.9 vCPU-hours."]}}